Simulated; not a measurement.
{"formula": "Ba6Pt3Au", "space_group": "P2_1/m", "property": "relaxed structure and formation energy", "method": {"name": "r²SCAN", "program": "our DFT code", "known_error": "On alloys and other crystals with few anions or none in our tests, it missed measured formation enthalpies by 0.05 eV per atom and volumes by 1.5% on average. Its competing phases and elements may have used any of our builds. Put on one zero, their energies agreed within 0.13 meV per atom in nine of ten, but about one magnetic run in fifty ended in another state."}, "notes": ["A learned potential took the relaxation's first steps, and DFT finished it. No distortion of lower symmetry was looked for, except any that an order of spins or orbitals brings, so the crystal may be unstable against one.", "The values with spin–orbit coupling rest on a further run, with no atom moved. All the others leave it out. In our tests on six compounds, our DFT code and VASP differed by 0.01 eV per atom on average in the coupling's effect on the formation energy.", "The hull is built from a list of measured and predicted phases of these elements, in the same method. Most of those were relaxed by a learned potential and then loosely by DFT, which in a few left the potential's cell as it was.", "In our tests the cohesive energies of 22 transition metals missed by 0.4 eV per atom on average, and a compound carries its elements' errors in proportion.", "The states at the Fermi level are averaged over about 0.1 eV.", "A label such as Ba1 counts that element's sites, in the structure's order.", "The formation energy is relative to bcc Ba, fcc Pt and fcc Au.", "Our list of phases has no other structure of this formula, so none was compared."], "values": {"formation_energy_eV_per_atom": -0.752, "energy_above_hull_meV_per_atom": 18, "cohesive_energy_eV_per_atom": 4.02, "band_gap_eV": 0.0, "states_at_fermi_level_per_eV_per_atom": 0.61, "unenhanced_sommerfeld_coefficient_mJ_per_K2_per_mol_of_atoms": 1.44, "density_g_per_cm3": 7.09, "volume_Å3_per_atom": 37.62, "magnetic_order": "none", "formation_energy_with_spin_orbit_eV_per_atom": -0.705, "band_gap_with_spin_orbit_eV": 0.0, "states_at_fermi_level_with_spin_orbit_per_eV_per_atom": 0.63, "dimensions_of_bonding": 3, "is_polar": false, "nearest_neighbours_Å": {"Ba–Pt": 3.09, "Ba–Au": 3.41}, "neighbours": {"Ba1": "4 Pt (2 at 3.10, 1 at 3.12 and 1 at 3.81 Å) and 6 Ba at 4.01 to 4.21 Å", "Ba2": "4 Pt (2 at 3.14, 1 at 3.19 and 1 at 3.23 Å)", "Ba3": "2 Pt at 3.22 Å, 3 Au (2 at 3.41 and 1 at 3.52 Å) and 7 Ba at 4.16 to 4.29 Å", "Ba4": "3 Pt (1 at 3.09 and 2 at 3.17 Å), 2 Au at 3.57 Å and 1 Ba at 3.97 Å", "Ba5": "3 Pt (2 at 3.09 and 1 at 3.23 Å), 1 Au at 3.77 Å and 6 Ba at 4.08 to 4.30 Å", "Ba6": "3 Pt (2 at 3.14 and 1 at 3.23 Å), 2 Au at 3.61 Å and 1 Ba at 3.97 Å", "Pt1 and Pt2": "6 Ba at 3.09 to 3.23 Å [octahedron, angles 82 to 100°]", "Pt3": "7 Ba (6 at 3.10 to 3.23 and 1 at 3.81 Å)", "Au": "8 Ba at 3.41 to 3.77 Å"}, "lowest_mixture_of_other_formulas": [{"formula": "Ba2Pt", "space_group": "R-3m", "share_of_atoms": 0.6, "formation_energy_eV_per_atom": -0.723, "structure_is_from": "Alexandria"}, {"formula": "BaAu", "space_group": "Pnma", "share_of_atoms": 0.2, "formation_energy_eV_per_atom": -0.789, "structure_is_from": "the Materials Project"}, {"formula": "BaPt", "space_group": "P6_3/mmc", "share_of_atoms": 0.2, "formation_energy_eV_per_atom": -0.893, "structure_is_from": "the Materials Project"}], "energy_above_that_mixture_meV_per_atom": 18}, "structure": {"cell": {"a": 13.021, "b": 4.619, "c": 13.23, "beta": 109}, "sites": [["Ba", "2e", 0.04, 0.25, 0.3949], ["Ba", "2e", 0.1038, 0.25, 0.9394], ["Ba", "2e", 0.3798, 0.25, 0.5397], ["Ba", "2e", 0.5748, 0.25, 0.9081], ["Ba", "2e", 0.7127, 0.25, 0.2434], ["Ba", "2e", 0.7739, 0.25, 0.7357], ["Pt", "2e", 0.0595, 0.25, 0.1662], ["Pt", "2e", 0.3423, 0.25, 0.9209], ["Pt", "2e", 0.8014, 0.25, 0.5019], ["Au", "2e", 0.4486, 0.25, 0.3036]], "relaxed_in": "r²SCAN", "before_relaxation": {"source": "a calculated one from the Alexandria database", "space_group": "P2_1/m", "cell": {"a": 13.141, "b": 4.666, "c": 13.399, "beta": 108.93}, "sites": [["Ba", "2e", 0.0356, 0.25, 0.3927], ["Ba", "2e", 0.1052, 0.25, 0.9411], ["Ba", "2e", 0.3779, 0.25, 0.5382], ["Ba", "2e", 0.575, 0.25, 0.9073], ["Ba", "2e", 0.7094, 0.25, 0.2424], ["Ba", "2e", 0.7745, 0.25, 0.7338], ["Pt", "2e", 0.0593, 0.25, 0.1658], ["Pt", "2e", 0.3427, 0.25, 0.9222], ["Pt", "2e", 0.8046, 0.25, 0.5006], ["Au", "2e", 0.4496, 0.25, 0.3039]]}}, "notes_on_the_results": {"notes": ["The relaxed crystal is itself among the listed phases, one from Alexandria.", "No lower state came from starting with parallel or opposed spins."]}, "run_times": {"relaxation_and_ground_state": ["The learned potential PET-MAD, first guess at the structure, which DFT may not use (20 atoms): 14 s on 4 vCPUs (AMD EPYC).", "Our DFT code, r²SCAN single point (20 atoms, 16 k-points, spin-polarised): 57 s on 4 vCPUs (AMD EPYC).", "Our DFT code, r²SCAN single point, 13 runs (20 atoms, 48 k-points, light settings): from 13 s to 50 s (spin-polarised) on 16 vCPUs, summing to 6.4 min.", "Our DFT code, r²SCAN relaxation, 2 runs (20 atoms): 22 s (120 k-points, 2 steps) and 36 s (56 k-points, 6 steps) on 16 vCPUs (AMD EPYC).", "Our DFT code, r²SCAN single point with band energies (20 atoms, 60 k-points, bands at 116 k-points): 46 s on 16 vCPUs (AMD EPYC).", "Our DFT code, r²SCAN single point with density of states (20 atoms, 36 k-points, 288-point k-mesh for the density of states): 34 s on 16 vCPUs (Intel Xeon).", "Our DFT code, r²SCAN+SOC single point with density of states (20 atoms, 36 k-points, 288-point k-mesh for the density of states): 99 s on 16 vCPUs (AMD EPYC).", "Together these used 2.8 vCPU-hours."]}}